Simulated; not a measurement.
{"formula": "Cs2BaThS4", "space_group": "P2/m", "property": "lattice thermal conductivity", "of": {"temperature_K": 300}, "method": {"name": "the phonons' Boltzmann equation with three-phonon, four-phonon and isotope scattering, and wave-like tunnelling between branches, on forces from r²SCAN+rVV10", "program": "The DFT code, phono3py 4.13 and FourPhonon 1.3, with our own scripts for the force constants", "known_error": "In our test of r²SCAN near 300 K on 44 crystals that are bonded in three dimensions, it lay typically 13% above single crystals' measured values and 50% above polycrystals', and one in ten was off by a factor of 2."}, "notes": ["The crystal is taken as perfectly ordered, and any mixing of its elements on one kind of site, as in a solid solution, would usually lower the conductivity, and greatly if their masses differ widely.", "The conductivity is a mean over directions, for the perfect lattice as it is at 0 K, whether or not that survives to this temperature.", "The force constants were fitted to the forces in 178 randomly displaced supercells, with Born charges found by perturbation theory with r²SCAN.", "The strongest bonds set the cubic forces' share, which says little of a loosely held atom.", "The carriers' medians are weighted by the heat that each mode carries, and that of the free path needn't be the product of the other two. These medians follow whichever modes still carry the heat, so more scattering can raise them.", "Branches are counted from the lowest at each wavevector.", "The phonons' mesh has 1,377 wavevectors, and a listed mode's share of the heat is that of all its equivalent wavevectors together. The modes nearest Γ also stand for the longer waves that the mesh misses, so their shares, and those of the lowest frequencies, depend on the mesh. The four-phonon rates are sampled at random, so the lifetime and share of a mode that is scattered mostly that way can be far off.", "Tunnelling between branches is in the conductivity, and is left out of the shares of the heat and of the medians.", "An element's sites are numbered in the order in which the structure lists them.", "Wavevectors q are in the reciprocal axes of the conventional cell.", "The vibrations are calculated without spin–orbit coupling, which can shift them with such heavy atoms.", "The remaining notes are on the crystal's structure and ground state.", "The gap in r²SCAN+rVV10 is typically 20 to 30% too narrow, by our tests."], "structure": {"cell": {"a": 7.734, "b": 4.359, "c": 8.4, "beta": 107.38}, "sites": [["Cs", "1a", 0, 0, 0], ["Cs", "1e", 0.5, 0.5, 0], ["Ba", "1f", 0, 0.5, 0.5], ["Th", "1g", 0.5, 0, 0.5], ["S", "2m", 0.2674, 0, 0.6932], ["S", "2n", 0.296, 0.5, 0.3117]], "relaxed_in": "r²SCAN+rVV10", "starting_structure": "a calculated one from the Alexandria database"}, "values": {"conductivity_W_per_m_K": 1.8, "conductivity_by_axis_W_per_m_K": {"a": 1.7, "b": 2.4, "c": 1.4}, "principal_conductivities_W_per_m_K": [1.3, 1.7, 2.4], "isotopically_pure_conductivity_W_per_m_K": 1.8, "conductivity_in_100_nm_grains_W_per_m_K": 1.4, "conductivity_by_axis_within_one_100_nm_grain_W_per_m_K": {"a": 1.3, "b": 1.9, "c": 0.99}, "frequency_below_which_heat_is_carried_in_100_nm_grains_cm-1": {"50%": 54, "90%": 158}, "percent_of_heat_by_the_lowest_three_branches_in_100_nm_grains": 41, "lattice_thermal_diffusivity_mm2_per_s": 1.5, "isochoric_heat_capacity_MJ_per_m3_K": 1.17, "heat_carriers": {"median_free_path_nm": 14, "median_speed_km_per_s": 1.6, "median_lifetime_ps": 10, "percent_of_heat_capacity_that_carries_half_the_heat": 3.3}, "frequency_below_which_heat_is_carried_cm-1": {"50%": 46, "90%": 107}, "percent_of_heat_by_frequency_cm-1": {"0 to 20": 21, "20 to 40": 25, "40 to 60": 19, "60 to 80": 16, "80 to 100": 9, "100 to 120": 3, "120 to 140": 1, "140 to 160": 0, "160 to 180": 1, "180 to 200": 2, "over 200": 4}, "percent_of_heat_by_branch": {"1": 17, "2": 18, "3": 17, "4": 3, "5": 6, "6": 6, "7 to 24": 34}, "modes_that_carry_the_most_heat": [{"branch": 3, "at": "q = (0, 1/17, 0)", "equivalent_wavevectors": 2, "frequency_cm-1": 17, "speed_km_per_s": 3.7, "lifetime_ps": 67, "percent_of_heat": 2.2}, {"branch": 3, "at": "q = (1/9, 0, 0)", "equivalent_wavevectors": 2, "frequency_cm-1": 18, "speed_km_per_s": 3.5, "lifetime_ps": 63, "percent_of_heat": 2.0}, {"branch": 3, "at": "q = (0, 0, 1/9)", "equivalent_wavevectors": 2, "frequency_cm-1": 16, "speed_km_per_s": 3.5, "lifetime_ps": 59, "percent_of_heat": 1.7}, {"branch": 2, "at": "q = (1/9, 0, −1/9)", "equivalent_wavevectors": 2, "frequency_cm-1": 11, "speed_km_per_s": 1.9, "lifetime_ps": 170, "percent_of_heat": 1.6}, {"branch": 1, "at": "q = (0, 1/17, 1/9)", "equivalent_wavevectors": 4, "frequency_cm-1": 12, "speed_km_per_s": 2.1, "lifetime_ps": 83, "percent_of_heat": 1.4}, {"branch": 1, "at": "q = (1/9, 0, −1/9)", "equivalent_wavevectors": 2, "frequency_cm-1": 10, "speed_km_per_s": 1.8, "lifetime_ps": 160, "percent_of_heat": 1.4}, {"branch": 3, "at": "q = (1/9, 1/17, −1/9)", "equivalent_wavevectors": 4, "frequency_cm-1": 25, "speed_km_per_s": 3.1, "lifetime_ps": 31, "percent_of_heat": 1.3}, {"branch": 3, "at": "q = (1/9, 1/17, 0)", "equivalent_wavevectors": 4, "frequency_cm-1": 26, "speed_km_per_s": 3.6, "lifetime_ps": 19, "percent_of_heat": 1.0}], "heat_capacity_weighted_anharmonic_linewidth_percent_of_frequency": 1.9, "cubic_forces_at_classical_thermal_displacements_percent_of_harmonic": 21, "four_phonon_percent_of_heat_carrying_phonons_scattering": 17, "tunnelling_percent_of_conductivity": 4}, "ground_state": {"method": "r²SCAN+rVV10", "program": "dft", "energy_above_hull_meV_per_atom": 0, "magnetic_order": "none"}, "notes_on_the_results": {"notes": ["The direction of the lowest principal value lies along the normal to a and b.", "The conductivity would be 28% higher without four-phonon scattering, and 2% lower in the relaxation-time approximation.", "Our own correction for the longest sound waves, which phono3py's mesh samples poorly, gives 8% of the conductivity.", "The grains' walls are taken to scatter every phonon. The conductivity in grains includes 0.08 W/(m K) of tunnelling, which was calculated again with the walls' scattering added to the modes' widths. The values by axis within one grain include tunnelling.", "Tunnelling isn't calculated again for the mean values without four-phonon scattering and with one isotope of each element, but is held at 0.08 W/(m K).", "By the fitted force constants, the lowest optical mode at Γ is 40 cm⁻¹, with 73% of its kinetic energy on Cs (71% on Cs1) and 13% on Th; and the lowest mode of the waves that double the cell, at q = (1/2, 0, 1/2), is 29 cm⁻¹, with 54% of its kinetic energy on Cs (54% on Cs2), 33% on Ba and 13% on S (10% on S1). Under 40 cm⁻¹ the fit can be off by tens of cm⁻¹, and can hide a weak instability. A mode can be low because its atoms are heavy, so these shares needn't show which atom is held most loosely.", "A separate calculation of its harmonic spectrum, by frozen waves, found no imaginary mode at its own wavevectors."]}, "run_times": {"this_property": ["Drawing of randomly displaced supercells: 1 s on 4 vCPUs (AMD EPYC).", "r²SCAN+rVV10 single point, 132 runs: from 6 s (32 atoms, 2×2×2 k-mesh) to 29 s (40 atoms, 2×2×2 k-mesh) on 16 vCPUs, summing to 29 min.", "r²SCAN+rVV10 single point, 50 runs: from 18 s to 39 s (both of those: 24 atoms, 2×2×2 k-mesh) on 4 vCPUs (Intel Xeon), summing to 22 min.", "r²SCAN DFPT permittivity and Born charges with their ground state (8 atoms, 54 k-points, further k-points of its own for the field's response): 24 s on 16 vCPUs (Intel Xeon).", "phono3py and FourPhonon, phonon Boltzmann transport with three-phonon scattering and randomly sampled four-phonon processes, after a fit of force constants to given forces (8 atoms, 1,377 three-phonon q-points): 7.8 min on 16 vCPUs (AMD EPYC).", "Together these used 11 vCPU-hours."]}}